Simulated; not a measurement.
{"formula": "Sr2FeRhO6", "space_group": "R-3", "property": "Bader charges", "method": {"name": "r²SCAN+U (U = 2.5 eV on Fe), with Bader's analysis of the density", "program": "our DFT code", "known_error": "In our tests on over 100 crystals, our DFT code's and VASP's mean charges of an element differed by 0.01 e in the median, and by about 0.3 e at most, in perchlorates, where our DFT code's match a calculation with all the electrons."}, "notes": ["A Bader charge is not an oxidation state: in a salt it's usually smaller, and in an alloy it also counts how the atoms share the space.", "Our own script averages the atoms' charges, and gives any maximum of the density on a bond between two like atoms of a non-metal or metalloid to those atoms.", "Electrons between the atoms, as in an electride, count as an atom's unless the density has a maximum there.", "The remaining notes are on the crystal's structure and ground state.", "r²SCAN+U can choose the wrong magnetic order, or give one to a crystal that really has none."], "caution": "The crystal's structure or ground state is in some doubt; see the notes after the results.", "structure": {"cell": {"a": 5.559, "c": 13.509}, "sites": [["Sr", "6c", 0, 0, 0.25], ["Fe", "3a", 0, 0, 0], ["Rh", "3b", 0, 0, 0.5], ["O", "18f", 0.0034, 0.4672, 0.2494]], "relaxed_in": "r²SCAN+U (U = 2.5 eV on Fe)", "starting_structure": "a calculated one, made by putting other elements into a structure from the Materials Project or the Crystallography Open Database and relaxing it with the learned potential PET-OMat"}, "values": {"mean_charges_e": {"Sr": 1.64, "Fe": 1.92, "Rh": 1.81, "O": -1.17}, "mean_basin_volumes_Å3": {"Sr": 15.5, "Fe": 7.2, "Rh": 9.8, "O": 12.1}}, "ground_state": {"method": "r²SCAN+U", "program": "our DFT code", "energy_above_hull_meV_per_atom": 0, "magnetic_order": "ferromagnetic"}, "notes_on_the_results": {"notes": ["The remaining notes are on the crystal's structure and ground state.", "The Rh ions lie on a symmetry axis and, by a rough count from the net moment, may have their d level partly filled. Uniform strains that split it led to no clearly lower state, but no run started from a Jahn–Teller distortion that alternates from ion to ion. So r²SCAN+U could have missed a gap that needs such a distortion, or an order of the orbitals or charges.", "The crystal comes out as a metal with its U, which suits insulators: a U favours moments, and an order of charges or orbitals that would open a gap can be missed.", "The ground state leaves out spin–orbit coupling, which is strong on Rh, and can change or remove the moments, and with them the order and any gap."]}, "run_times": {"this_property": ["Our DFT code, r²SCAN+U single point with Bader charges (10 atoms, 1,024 k-points, spin-polarised): 33 s on 16 vCPUs (AMD EPYC)."]}}